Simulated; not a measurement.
{"formula": "Tl2Hg2NiCl8", "space_group": "C2/m", "property": "band gap", "method": {"name": "HSE06, without phonons or spin–orbit coupling, but for the values that name the coupling", "program": "dft", "known_error": "In our tests on 44 magnetic insulators of 3d metals, HSE06 missed the measured gap, mostly an edge of absorption, by 0.7 eV on average, and was usually too wide."}, "notes": ["Those differ slightly, which adds to the error of any difference between the runs, and can by itself fail a check.", "Whether the gap is direct is judged in the zone of the magnetic cell, which is twice as large as the crystal's primitive cell and folds its bands.", "Excitations within a partly filled d shell can absorb light far below this gap.", "That is with the moments along c, and is only an estimate, since a magnet's band edges may be other states in the two methods.", "The remaining notes are on the crystal's structure and ground state.", "r²SCAN+U+rVV10 can choose the wrong magnetic order, or give one to a crystal that really has none."], "caution": "The crystal's structure or ground state is in some doubt; see the notes after the results.", "values": {"band_gap_eV": 3.36, "gap_type": "indirect, but nearly direct", "least_direct_gap_eV": 3.38, "band_gap_with_spin_orbit_eV": 3.35, "sizes_of_the_largest_moments_within_atomic_spheres_μB": {"Ni": 1.69}}, "structure": {"cell": {"a": 11.332, "b": 6.835, "c": 9.011, "beta": 106.37}, "sites": [["Tl", "4i", 0.4022, 0, 0.1668], ["Hg", "4i", 0.1407, 0, 0.3923], ["Ni", "2a", 0, 0, 0], ["Cl", "4i", 0.0733, 0, 0.7264], ["Cl", "4i", 0.35, 0, 0.5189], ["Cl", "8j", 0.1421, 0.2391, 0.1223]], "relaxed_in": "r²SCAN+U+rVV10 (U = 2.4 eV on Ni)", "starting_structure": "a calculated one, made by putting other elements into a structure from the Materials Project or the Crystallography Open Database and relaxing it with the learned potential PET-OMat"}, "ground_state": {"method": "r²SCAN+U+rVV10", "program": "dft", "energy_above_hull_meV_per_atom": 39, "band_gap_eV": 2.53, "band_gap_with_spin_orbit_eV": 2.53, "magnetic_order": "antiferromagnetic"}, "notes_on_the_results": {"notes": ["The gap with spin–orbit coupling is HSE06's, less the 0.01 eV that the coupling takes from the gap in r²SCAN+U+rVV10 on this structure.", "The remaining notes are on the crystal's structure and ground state.", "The crystal's strongest bonds, judged by their lengths, formed layers before its relaxation, and now form a three-dimensional network."]}, "run_times": {"this_property": ["HSE06 single point with band energies (26 atoms, 18 k-points, bands at 9 k-points, spin-polarised): 3.3 min on 32 vCPUs (Intel Xeon).", "PBEsol+U single point (26 atoms, 6 k-points, spin-polarised): 22 s on 4 vCPUs (Intel Xeon).", "PBEsol+U single point (26 atoms, 6 k-points, spin-polarised): 6 s on 16 vCPUs (Intel Xeon).", "HSE06 single point with band energies, 2 runs (26 atoms, 18 k-points, bands at 9 k-points, spin-polarised): 14 to 30 min each on 32 vCPUs (Intel Xeon).", "PBEsol+U search for the lowest filling of the orbitals (26 atoms, 6 k-points, spin-polarised, light settings): 1.8 min on 4 vCPUs (Intel Xeon).", "Together these used 25 vCPU-hours."]}}